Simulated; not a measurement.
{"formula": "Hf2MnCo2", "space_group": "Immm", "property": "electric field gradients and quadrupole couplings", "method": {"name": "r²SCAN", "program": "dft", "known_error": "In our tests on 74 crystals, none a known magnet or with a U, 83 quadrupole couplings lay typically 10% from the measured ones, but small ones can be far off, and in four salts with nearly degenerate d orbitals Fe's Mössbauer splittings were mostly 1.6 to 3 times too large."}, "notes": ["The gradients are for atoms at rest. Vzz is the tensor's principal value of largest size. A coupling is the size of eQVzz/h, for the isotope's tabulated quadrupole moment Q (Stone, IAEA, INDC(NDS)-0833, 2021).", "Spin–orbit coupling is left out, which can move the gradients at and beside Hf. In our tests it moved some heavy elements' by next to nothing, and Bi's in Bi₂Se₃ by over half.", "The gradients are those of the magnetic state, whose order, uneven filling of the orbitals or slight distortion can give a site a gradient or an asymmetry that the structure's symmetry forbids. Where it makes a site's atoms differ, the largest is given. An NQR line leaves out the hyperfine field of that order, which would split it.", "The remaining notes are on the crystal's structure and ground state.", "r²SCAN puts the magnetic metals Cr, Fe and Co too low in energy beside many of their compounds, so one that has been made can seem unstable, most of all where that element is among its competing phases.", "r²SCAN can give a metal moments that are too large, or that the real one lacks, and can choose the wrong order."], "caution": "Some of these results are doubtful; see the notes after them.", "values": {"sites": {"Hf": {"Vzz_1e21_V_per_m2": -7.87, "asymmetry": 0.24, "isotope": "177Hf", "quadrupole_coupling_size_MHz": 641, "highest_NQR_line_MHz": 137}, "Mn": {"Vzz_1e21_V_per_m2": 8.54, "asymmetry": 0.33, "isotope": "55Mn", "quadrupole_coupling_size_MHz": 68.1, "highest_NQR_line_MHz": 20.0}, "Co": {"Vzz_1e21_V_per_m2": 3.29, "asymmetry": 0.2, "Vzz_axis": "at 80° to its shortest bond (to Co)", "isotope": "59Co", "quadrupole_coupling_size_MHz": 33.4, "highest_NQR_line_MHz": 7.13}}}, "structure": {"cell": {"a": 3.961, "b": 5.181, "c": 7.54}, "sites": [["Hf", "4i", 0, 0, 0.295], ["Mn", "2b", 0, 0.5, 0.5], ["Co", "4g", 0, 0.272, 0]], "relaxed_in": "r²SCAN", "starting_structure": "a calculated one from the Alexandria database"}, "ground_state": {"method": "r²SCAN", "program": "dft", "energy_above_hull_meV_per_atom": 107, "magnetic_order": "antiferromagnetic"}, "notes_on_the_results": {"notes": ["By Löwdin's projections, Co's d orbitals hold 7.90 electrons, and dxy + dx²−y² − (dxz + dyz)/2 − dz² is −0.04, with z along the axis of Vzz. These counts move charge from anions to cations, so they compare only between sites with like neighbours, and to about 0.03 electron. A positive imbalance makes Vzz more positive, but uneven p orbitals, which aren't counted, often outweigh it.", "At Hf and Mn, a coarser mesh of k-points may change the gradient by up to a quarter, or by 0.04 × 10²¹ V/m² where it is small.", "The remaining notes are on the crystal's structure and ground state.", "In its magnetic order, a distortion strains the crystal by up to 0.9% and shifts atoms by up to 0.02 Å, which is averaged out in the structure that is given."]}, "run_times": {"this_property": ["r²SCAN single point with electric field gradients, 2 runs (10 atoms, spin-polarised): 51 s (1,296 k-points) and 94 s (2,904 k-points) on 16 vCPUs (AMD EPYC).", "r²SCAN single point (10 atoms, 1,024 k-points, spin-polarised): 48 s on 16 vCPUs (AMD EPYC).", "Together these used 51 vCPU-minutes."]}}